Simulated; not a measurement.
{"formula": "La2AgAu", "space_group": "Pmc2_1", "property": "optical response and colour of a metal", "method": {"name": "r²SCAN", "program": "dft", "known_error": "In our tests on 21 metals, its reflectance near 633 nm missed the measured one by 4 percentage points in the median, but by 19 to 28 in copper, TiN and AuAl₂, and in an earlier test by 38 in VN."}, "notes": ["The spectrum is that of independent particles, without local fields or spin–orbit coupling. The free electrons' damping isn't calculated, but taken as 0.1 eV. The transitions between bands are smeared by 0.1 eV, and their lifetimes, which would smooth peaks and dips, are left out.", "A reflectance is a flat surface's at normal incidence, and the colour is that of its mirror reflection in daylight. They and ε are means over polarisations. The film is free-standing and has that mean ε, and the sunlight is AM1.5G. The sphere is far smaller than the wavelength, and a value for a range is a mean over photon energy.", "r²SCAN puts the filled d bands of Ag and Au too high, so any transitions from them begin too low, in a true metal by some tenths of an eV. r²SCAN misplaces the f levels of La, so the transitions from or to them are unreliable.", "The lowest plasmon is taken as the first energy at which ε₁ rises through zero with an ε₂ under 2, or under 5 if that zero is sharp. The strongest peak of energy loss can lie far higher. Over 8 eV ε₁ often grazes zero, so the plasmon can be many eV wide, and another zero could have counted. Its energy hasn't been tested against measurement."], "structure": {"cell": {"a": 4.916, "b": 5.941, "c": 7.693}, "sites": [["La", "2a", 0, 0.1011, 0], ["La", "2b", 0.5, 0.3801, 0.3697], ["Ag", "2a", 0, 0.3989, 0.6509], ["Au", "2b", 0.5, 0.1189, 0.7265]], "relaxed_in": "r²SCAN", "starting_structure": "a calculated one from the Open Quantum Materials Database"}, "values": {"unscreened_plasma_energy_of_free_electrons_eV": 2.46, "least_unscreened_plasma_energy_over_polarisations_eV": 2.23, "polarisation_of_plasmon_and_onset": "along b", "lowest_plasmon_eV": 11.02, "interband_onset_eV": null, "reflectance_percent": {"450 nm": 42, "550 nm": 57, "633 nm": 62, "650 nm": 62}, "permittivity_at_633_nm": {"ε1": -8.1, "ε2": 13}, "interband_ε2": {"0.5 eV": 75, "0.75 eV": 56, "1 eV": 43, "1.25 eV": 34, "1.5 eV": 23, "2 eV": 13, "3 eV": 8.4, "5 eV": 5.7}, "plasmonic_quality_−ε1/ε2_at_633_nm": 0.61, "colour_CIELAB": {"L*": 80, "a*": 1, "b*": 15, "C*": 15}, "sunlight_absorbed_by_an_opaque_piece_percent": 39, "daylight_through_a_10_nm_film_percent": 39, "width_of_hyperbolic_range_eV": 0.0, "absorption_of_a_small_sphere_in_water_um2_per_um3": {"400 to 700 nm": 26, "700 to 1350 nm": 5.2}, "mean_interband_ε2_from_800_to_2500_nm": 44}, "ground_state": {"method": "r²SCAN", "program": "dft", "energy_above_hull_meV_per_atom": 0, "magnetic_order": "none"}, "notes_on_the_results": {"notes": ["The free electrons' plasma energy is 2.46 eV (2.2 along a, 2.6 along b and 2.5 along c). The plasmon is given for light polarised along b, where the crystal conducts best. That polarisation's ε₁ first rises through zero at 4.39 eV, but with an ε₂ of 3.3 that is too damped to count as a plasmon. With such a loss a zero counts only if its width is under a fifth of its energy, and this one's width is 1.17 eV. The lowest zero that is sharp, or has little loss, is the plasmon at 11.02 eV.", "Up to 8 eV, the mean ε₂ of the transitions between bands has local peaks of 6.2 at 4.9 eV and 6.2 at 6.1 eV. For light polarised along b, the ε₂ of the transitions between bands is already over 1 at 0.3 eV, the lowest energy that is looked at, so no onset is given. A clear window, in which it stays under 1 just above the plasmon, is looked for only where the plasmon lies under 5 eV.", "At 633 nm, by axis, ε is −4.2 + 13i along a, −11 + 15i along b and −9.7 + 12i along c. Depending on the polarisation, it reflects 54% along a, 66% along b and 66% along c, a contrast of 12 points.", "Between 0.5 and 5 eV, a small sphere of it in water absorbs with its most prominent peak at 3.95 eV, where its cross-section for each volume is 76 μm² per μm³ and ε is −2.6 + 3.7i for the polarisation that absorbs most. The sphere's plasmon needs ε₁ near −3.5 and a small ε₂.", "From 2.52 eV to 3.73 eV, ε₁ is negative for one polarisation and positive for another, and that is the widest of several such stretches. But to count as hyperbolic it has to be larger in size than ε₂ in both, and no such range is 0.05 eV wide. Within that stretch it comes nearest at 3.40 eV, where ε is 2.9 + 7.9i along a, −3.8 + 6.5i along b and −0.90 + 6.1i along c."]}, "run_times": {"this_property": ["r²SCAN single point with independent-particle optics (8 atoms, 280 k-points, 140-point k-mesh for the optics, 172 bands, k·p interpolation between the k-points): 4.1 min on 4 vCPUs (AMD EPYC)."]}}